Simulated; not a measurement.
{"formula": "Sr2Pd5Cu5", "space_group": "Pmmm", "property": "optical response and colour of a metal", "method": {"name": "r²SCAN", "program": "dft", "known_error": "In our tests on 21 metals, its reflectance near 633 nm missed the measured one by 4 percentage points in the median, but by 19 to 28 in copper, TiN and AuAl₂, and in an earlier test by 38 in VN."}, "notes": ["The spectrum is that of independent particles, without local fields or spin–orbit coupling. The free electrons' damping isn't calculated, but taken as 0.1 eV. The transitions between bands are smeared by 0.1 eV, and their lifetimes, which would smooth peaks and dips, are left out.", "A reflectance is a flat surface's at normal incidence, and the colour is that of its mirror reflection in daylight. They and ε are means over polarisations. The film is free-standing and has that mean ε, and the sunlight is AM1.5G. The sphere is far smaller than the wavelength, and a value for a range is a mean over photon energy.", "r²SCAN puts the filled d bands of Cu too high, so any transitions from them begin too low, in a true metal by some tenths of an eV.", "The lowest plasmon is taken as the first energy at which ε₁ rises through zero with an ε₂ under 2, or under 5 if that zero is sharp. The strongest peak of energy loss can lie far higher."], "values": {"unscreened_plasma_energy_of_free_electrons_eV": 4.61, "least_unscreened_plasma_energy_over_polarisations_eV": 4.33, "polarisation_of_plasmon_and_onset": "along a", "lowest_plasmon_eV": 7.11, "interband_onset_eV": null, "reflectance_percent": {"450 nm": 48, "550 nm": 50, "633 nm": 55, "650 nm": 56}, "permittivity_at_633_nm": {"ε1": -4.0, "ε2": 15}, "interband_ε2": {"0.5 eV": 23, "0.75 eV": 25, "1 eV": 25, "1.25 eV": 25, "1.5 eV": 22, "2 eV": 14, "3 eV": 11, "5 eV": 4.8}, "plasmonic_quality_−ε1/ε2_at_633_nm": 0.27, "colour_CIELAB": {"L*": 77, "a*": 2, "b*": 3, "C*": 4}, "sunlight_absorbed_by_an_opaque_piece_percent": 42, "daylight_through_a_10_nm_film_percent": 33, "width_of_hyperbolic_range_eV": 0.0, "absorption_of_a_small_sphere_in_water_um2_per_um3": {"400 to 700 nm": 20, "700 to 1350 nm": 6.8}, "mean_interband_ε2_from_800_to_2500_nm": 24}, "structure": {"cell": {"a": 4.268, "b": 5.177, "c": 9.243}, "sites": [["Sr", "1a", 0, 0, 0], ["Sr", "1g", 0, 0.5, 0.5], ["Pd", "1d", 0.5, 0, 0.5], ["Pd", "2q", 0, 0, 0.3188], ["Pd", "2r", 0, 0.5, 0.1649], ["Cu", "1f", 0.5, 0.5, 0], ["Cu", "4v", 0.5, 0.2515, 0.2452]], "relaxed_in": "r²SCAN", "starting_structure": "a calculated one from the Alexandria database"}, "ground_state": {"method": "r²SCAN", "program": "dft", "energy_above_hull_meV_per_atom": 33, "magnetic_order": "none"}, "notes_on_the_results": {"notes": ["The free electrons' plasma energy is 4.61 eV (4.8 along a, 4.6 along b and 4.3 along c). The plasmon is given for light polarised along a, where the crystal conducts best. That polarisation's ε₁ first rises through zero at 0.79 eV, but with an ε₂ of 29 that is too damped to count as a plasmon. The lowest zero that is sharp, or has little loss, is the plasmon at 7.11 eV. By axis, the lowest plasmons are: 7.11 eV (a zero at 0.79 eV is too damped) along a, 7.97 eV (a zero at 2.11 eV is too damped) along b and none under 8 eV (a zero at 1.36 eV is too damped) along c.", "For light polarised along a, the ε₂ of the transitions between bands is already over 1 at 0.3 eV, the lowest energy that is looked at, so no onset is given. A clear window, in which it stays under 1 just above the plasmon, is looked for only where the plasmon lies under 5 eV.", "At 633 nm, by axis, ε is −11 + 15i along a, −0.34 + 13i along b and −0.32 + 16i along c. Depending on the polarisation, it reflects 67% along a, 47% along b and 50% along c, a contrast of 20 points.", "The absorption of a small sphere of it in water has no strong, clear peak between 0.5 and 5 eV, but rises to 106 μm² per μm³ by 5 eV. The sphere's plasmon needs ε₁ near −3.5 and a small ε₂.", "From 2.11 eV to 3.25 eV, ε₁ is negative for one polarisation and positive for another, and that is the widest of several such stretches. But to count as hyperbolic it has to be larger in size than ε₂ in both, and no such range is 0.05 eV wide. Within that stretch it comes nearest at 2.92 eV, where ε is −5.3 + 9.3i along a, 1.5 + 11i along b and −0.62 + 12i along c.", "The remaining notes are on the crystal's structure and ground state.", "The crystal lies 33 meV per atom above another structure of this formula, one built by analogy with a form of Eu₂Ni₅Cu₅, in space group Pmmm too but with its atoms arranged differently."]}, "run_times": {"this_property": ["r²SCAN single point with independent-particle optics (12 atoms, 280 k-points, 140-point k-mesh for the optics, 200 bands, k·p interpolation between the k-points): 7.8 min on 4 vCPUs (Intel Xeon)."]}}